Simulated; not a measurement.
{"formula": "HoCuS2", "space_group": "Pnma", "property": "point defect", "of": {"defect": "interstitial S"}, "method": {"name": "HSE06 supercell at one k-point, with the atoms held where r²SCAN left them after a search in PBEsol, and corrected for its size", "program": "VASP 6.6.1, with our DFT code for the band gap and the permittivities, and pydefect 0.10.1 for the correction"}, "notes": ["Charges from 0 to −2 were calculated, in a supercell of 64 atoms whose images lie 10.0 Å apart. There, at one mean-value k-point, away from Γ, VASP relaxed nine defect structures with PBEsol, and then, with r²SCAN, the best at each charge that the defect held. A relaxation stops, often at its first step in the second functional, once it is predicted to gain under 4 meV more in the first or 8 meV in the second, and that gain is counted. One that runs out of steps may have up to 50 meV left. The size correction (after Kumagai and Oba) uses a static permittivity of 13.4 to 16.3 by axis.", "Only its likeliest places were calculated, so a lower one may have been missed. Only the nearest neighbours are listed, so longer bonds may be left out.", "The remaining notes are on the crystal's structure and ground state.", "Ho is calculated as trivalent, with its 4f electrons held in the core, so their moment and levels are left out. Its PAW file is pslibrary's, regenerated with an added f projector that was set by agreement with VASP.", "r²SCAN puts Cu's and Ag's filled d levels too high, so such a compound's gap is typically 0.6 to 1.1 eV too narrow, and can close."], "caution": "Some of these results are doubtful; see the notes after them.", "structure": {"cell": {"a": 13.345, "b": 3.925, "c": 6.225}, "sites": [["Ho", "4c", 0.1342, 0.25, 0.0009], ["Cu", "4c", 0.4562, 0.25, 0.1225], ["S", "4c", 0.2965, 0.25, 0.258], ["S", "4c", 0.4606, 0.25, 0.7452]], "relaxed_in": "r²SCAN", "starting_structure": "a measured one from the Crystallography Open Database"}, "values": {"host_band_gap_eV": 2.63, "stable_charges": null, "transition_levels": [{"charges": "0/-2", "above_valence_band_eV": null, "below_conduction_band_eV": null}]}, "ground_state": {"method": "r²SCAN", "program": "our DFT code", "energy_above_hull_meV_per_atom": 0, "magnetic_order_without_4f_moments": "none"}, "notes_on_the_results": {"notes": ["VASP then ran HSE06 on two of the defect's structures and on the perfect cell, with the atoms held. Those are the states that were stable in r²SCAN or might become so, and the hybrid hasn't tested any other charge. The valence-band top is the perfect cell's highest level, moved by r²SCAN's step from its k-point to the true top, and the gap of 2.6 eV is HSE06's by our DFT code. The 4f electrons of Ho are held in the core, so any band edge, level or trapping that they would bring is left out.", "As the Fermi level rises through the gap, the defect's charge seems to go from 0 to −2. (0/−2) isn't settled: at a charge of −1, the search for a trapped hole found only one that has at most a quarter of its orbital on any one atom, and whose depth this method can't give. Such a carrier can still be a small polaron that one atom shares with its neighbours. By r²SCAN or r²SCAN+rVV10, with the self-interaction taken out, most that we examined had over two thirds of their orbital on seven atoms. Whatever that state's energy, the charges 0 and −2 cross 1.68 eV above the valence-band top and 0.95 eV below the conduction-band bottom. The charge of 0 may not be stable at all, since the state at a charge of −1 may lie lower. No positive state was found to be stable in the gap.", "Counting from the valence-band top, the study from r²SCAN's energies, in the same gap, has (0/−2) unsettled at 1.73 eV.", "At a charge of −2, it has 4 Ho at 2.69 to 2.76 Å, 3 S at 2.88 to 2.94 Å and 2 Cu at 3.07 Å, and one S atom has moved 0.9 Å away from it. At a charge of 0, it has 1 S at 2.08 Å and 1 Cu at 2.24 Å, and one S atom has moved 1.2 Å away from it.", "No run was made at a positive charge, since the search stops where PBEsol shows no level of the defect's own for more holes, so such a state isn't ruled out.", "HSE06 often makes so wide a gap too narrow, by a few tenths of an eV or, in the widest, by over 2 eV, so levels may lie further from one edge or both than is given, and one just inside the true gap may be missed."], "on_the_method": {"known_error": "This sort of defect wasn't checked systematically, but donors' levels deeper than 0.1 eV were 0.3 eV from measured ones on average, and anion vacancies' 0.5 eV."}}, "run_times": {"this_property": ["Our DFT code, r²SCAN single point (16 atoms, 30 k-points): 13 s on 4 vCPUs (AMD EPYC).", "Our DFT code, HSE06 single point with band energies (16 atoms, 30 k-points, bands at 4 k-points): 3.0 min on 16 vCPUs (AMD EPYC).", "Our DFT code, r²SCAN single point with band energies (16 atoms, 64 k-points, bands at 4 k-points): 20 s on 4 vCPUs (AMD EPYC).", "Our DFT code, r²SCAN DFPT Γ-point phonons, permittivity and Born charges with their ground state (16 atoms, 48 k-points, 384-point k-mesh for the field's response in a reduced basis): 8.2 min on 16 vCPUs (AMD EPYC).", "pydefect, finite-size charge corrections, 16 runs: 2 to 6 s each on 4 vCPUs (AMD EPYC), summing to 48 s.", "Its runs, timed or not, include those on the perfect crystal, and the semilocal search for the defect's structures."]}}